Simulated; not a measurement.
{"formula": "Ca2PdAuAs2", "space_group": "P-6m2", "property": "Bader charges", "method": {"name": "r²SCAN, with Bader's analysis of the density", "program": "our DFT code", "known_error": "In our tests on over 100 crystals, our DFT code's and VASP's mean charges of an element differed by 0.01 e in the median, and by about 0.3 e at most, in perchlorates, where our DFT code's match a calculation with all the electrons."}, "notes": ["Sites are numbered by element in the order of the structure's list, and are given only where an element's atoms differ by 0.05 e or more.", "A Bader charge is not an oxidation state: in a salt it's usually smaller, and in an alloy it also counts how the atoms share the space.", "Our own script averages the atoms' charges, and gives any maximum of the density on a bond between two like atoms of a non-metal or metalloid to those atoms.", "Electrons between the atoms, as in an electride, count as an atom's unless the density has a maximum there.", "The values leave out spin–orbit coupling."], "values": {"mean_charges_e": {"Ca": 1.47, "Pd": -0.66, "Au": -0.73, "As": -0.78}, "charges_of_unlike_sites_e": {"As1": -0.63, "As2": -0.93}, "mean_basin_volumes_Å3": {"Ca": 14.0, "Pd": 24.1, "Au": 27.0, "As": 26.4}}, "structure": {"cell": {"a": 4.302, "c": 8.229}, "sites": [["Ca", "2g", 0, 0, 0.2401], ["Pd", "1c", "1/3", "2/3", 0], ["Au", "1f", "2/3", "1/3", 0.5], ["As", "1d", "1/3", "2/3", 0.5], ["As", "1e", "2/3", "1/3", 0]], "relaxed_in": "r²SCAN", "starting_structure": "a calculated one from the Open Quantum Materials Database"}, "ground_state": {"method": "r²SCAN", "program": "our DFT code", "energy_above_hull_meV_per_atom": 0, "magnetic_order": "none"}, "run_times": {"this_property": ["Our DFT code, r²SCAN single point with Bader charges (6 atoms, 864 k-points): 19 s on 4 vCPUs (AMD EPYC)."]}}